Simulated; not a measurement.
{"formula": "Sr2AgZn4In3", "space_group": "P-4m2", "property": "orbital make-up of the electronic states", "method": {"name": "r²SCAN, with Löwdin's projections of the states", "program": "our DFT code", "known_error": "In our tests on 61 crystals, our DFT code and VASP agreed within 0.05 eV on a centre and 1 point on a share nine times in ten, but another choice of orbitals often changes a share by 10 to 60% of itself, and typically moves a centre by 0.1 eV, or by 0.3 for an early metal's d and 0.7 for a metal's p."}, "notes": ["Our DFT code projects the states on free atoms' orbitals, made orthogonal by Löwdin's method, and our own script averages over energy, so counts and shares are approximate.", "A shell's centre is the mean energy of the middle 80% of its filled states, over all its element's atoms, and its marks are the means around their 10% and 90% points. Its count includes its share of the bonds, so a formally empty shell has one too.", "In our tests against measurement (in arXiv:1505.05245 and arXiv:2007.11150), r²SCAN put the d states of Zn and Cd 1.6 to 3.2 eV too high.", "Energies are from the Fermi level, and states are counted down to −12 eV, or −17 for Zn 3d, In 5s and In 5p. A shell may have gaps between its marks, so its centre is a mean and needn't be a level. Weight in a distant band can pull a mark far out, and the centre too.", "Densities of states are of both spins, and are converged to about 5%, except beside narrow peaks and in dips. Those at the Fermi level are averaged over about 0.1 eV, so beside a steep edge they take in its tail.", "The rest of the states lies in shells that aren't named, such as most elements' outer s, or in no orbital, as between the atoms. Most metals' empty p shells aren't projected on, so their neighbours' counts and shares take in part of that weight.", "The empty d shell of Sr is projected on for the shares, and not for the counts.", "The d shell of Sr is wide enough to take in part of the neighbours' states, so its weight at the Fermi level can be too high.", "These states are calculated without spin–orbit coupling, which would split In 5p."], "values": {"filled_shells": {"Ag 4d": {"electrons_per_atom": 9.9, "centre_eV": -4.94, "lower_mark_eV": -5.8, "upper_mark_eV": -4.2}, "Zn 3d": {"electrons_per_atom": 10.0, "centre_eV": -7.47, "lower_mark_eV": -7.7, "upper_mark_eV": -7.3}, "In 5s": {"electrons_per_atom": 1.6, "centre_eV": -5.65, "lower_mark_eV": -8.1, "upper_mark_eV": -2.0}, "In 5p": {"electrons_per_atom": 3.3, "centre_eV": -2.18, "lower_mark_eV": -5.8, "upper_mark_eV": -0.4}}, "states_at_the_fermi_level_per_eV_per_atom": 0.48, "mean_states_per_eV_per_atom_in_ranges_from_the_fermi_level": {"−1.5 to 0 eV": 0.44, "−0.3 to 0 eV": 0.42, "0 to 0.3 eV": 0.45, "0 to 1.5 eV": 0.33}, "shares_at_the_fermi_level_percent": {"In 5p": 39, "Sr 4d": 32, "In 5s": 2, "Ag 4d": 1, "Zn 3d": 1, "the rest": 25}, "states_at_the_fermi_level_per_eV_per_atom_of_its_element": {"Sr 4d": 0.77, "Ag 4d": 0.056, "Zn 3d": 0.01, "In 5s": 0.037, "In 5p": 0.62}}, "structure": {"cell": {"a": 4.567, "c": 11.177}, "sites": [["Sr", "2g", 0, 0.5, 0.2489], ["Ag", "1a", 0, 0, 0], ["Zn", "1c", 0.5, 0.5, 0.5], ["Zn", "1d", 0, 0, 0.5], ["Zn", "2g", 0, 0.5, 0.8721], ["In", "1b", 0.5, 0.5, 0], ["In", "2g", 0, 0.5, 0.6333]], "relaxed_in": "r²SCAN", "starting_structure": "a calculated one from the Alexandria database"}, "ground_state": {"method": "r²SCAN", "program": "our DFT code", "energy_above_hull_meV_per_atom": 74, "magnetic_order": "none"}, "notes_on_the_results": {"notes": ["Within 1.5 eV of the Fermi level the density of states, per eV and atom and averaged over about 0.1 eV, is highest (0.52) at −0.95 eV. It stays above half of that from −2.38 to +1.43 eV, which reaches beyond those 1.5 eV. Within 1.5 eV of the Fermi level it is lowest (0.24) at the upper end of that range."]}, "run_times": {"this_property": ["Our DFT code, r²SCAN single point with density of states, 2 runs (10 atoms, 256 k-points, 1,350-point k-mesh for the density of states): 62 to 86 s each on 16 vCPUs (Intel Xeon).", "Of these, the runs added for the analysis of the shells (methods run: r²SCAN) used 17 vCPU-minutes.", "Of these, the runs added for the analysis of the Fermi level (methods run: r²SCAN) used 23 vCPU-minutes.", "A calculation may also rest on runs that weren't added for it."]}}